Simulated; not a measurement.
{"material": "TiAl(101) on ScN(001) (rock salt structure)", "family": "metal films on covalent crystals", "design": {"metal": "TiAl(101)", "substrate": "ScN(001)"}, "interface": "TiAl(101) on ScN(001) (rock salt structure)", "metal_structure": "L1₀", "model": "A clean film on a clean face, at 0 K. It is strained to a common cell with at least six of its atoms to a layer, and never to a smaller one or a multiple of that, even where the two lattices match, so it usually meets the face at many different sites. The work of adhesion is the work to part them, or twice the metal's surface energy if that is less. The contact angle follows from it by the Young–Dupré equation.", "method": "r²SCAN+rVV10 with PAW at 450 eV, in the DFT code. The learned potential PET-MAD searched for the face's reconstruction and the film's placing, and DFT relaxed the lowest that it found, with the ceramic's lower half held and the film's outer layers rigid. There is no dipole correction. Each material's crystal and surface energy, and an insulator's band edges, were calculated once beforehand, and aren't among this design's timed runs.", "check_against_measurements": {"summary": "This method failed its check. The work of adhesion was compared with published wetting, mostly read at second hand. Nearly all is of liquid drops, whose works were divided by 0.78, the median ratio of the liquids' measured tensions to the calculated surface energies. On 27 pairs, changes were 0.65 J/m² off, where 0.45 was allowed and predicting none gives 0.61, and the values were 0.7 J/m² too high on average, perhaps because the measured faces were oxidised. Changes of metal on one crystal were 0.44 off, against 0.70, and changes of crystal 0.92, against 0.36. The angle was not scored, and the height and the barrier are unchecked. Only six of the listed crystals were compared, and no film of Sb, Bi or a compound.", "properties": {}}, "warnings": ["A barrier below about 1 eV may be no barrier at all, since r²SCAN's Fermi level stops near its own conduction edge, which lies up to 0.8 eV below HSE06's.", "The film is perfectly ordered, and none of its elements is let gather at a face. Its contact angle is only formal."], "caution": "Some of these results are doubtful; see the notes after them.", "work_of_adhesion_J_per_m2": 1.47, "work_to_part_J_per_m2": 1.47, "work_to_part_before_sides_relax_J_per_m2": 2.88, "work_to_part_by_PET_MAD_J_per_m2": 1.19, "given_back_as_sides_relax_J_per_m2": {"film": 0.33, "ceramic": 1.08}, "contact_angle_degrees": 106, "metal_surface_energy_J_per_m2": 2.05, "ceramic_surface_energy_mean_of_both_faces_J_per_m2": 1.58, "first_layer_above_highest_ceramic_atom_angstrom": 1.58, "first_layer_to_nearest_ceramic_atom": {"Al–Sc": {"least_angstrom": 2.77, "mean_angstrom": 2.88, "film_atoms": 6, "film_atoms_near_the_least": 6, "near_means_within_angstrom": 0.35}, "Al–N": {"least_angstrom": 2.03, "mean_angstrom": 2.62, "film_atoms": 6, "film_atoms_near_the_least": 3, "near_means_within_angstrom": 0.35}, "Ti–Sc": {"least_angstrom": 2.76, "mean_angstrom": 2.83, "film_atoms": 6, "film_atoms_near_the_least": 6, "near_means_within_angstrom": 0.35}, "Ti–N": {"least_angstrom": 2.21, "mean_angstrom": 2.31, "film_atoms": 6, "film_atoms_near_the_least": 6, "near_means_within_angstrom": 0.35}}, "in_the_top_angstrom_of_a_cell_of_the_bare_face": "1 N and 1 Sc", "area_angstrom2": 80.6, "film_principal_strains": [0.0361, -0.0632], "angle_as_laid_between_film_shortest_in_plane_bond_and_face_shortest_repeat_degrees": 21.8, "k_mesh": [4, 2, 1], "electron_barrier_with_HSE06_edges_eV": -0.5, "ceramic_HSE06_gap_on_its_mesh_eV": 0.91, "barrier_range_over_the_middle_atoms_eV": 0.45, "barrier_definition": "The bulk's HSE06 conduction edge, lined up on the electrostatic potential at the slab's middle atoms, less the slab's r²SCAN+rVV10 Fermi level. The range is the span of those atoms' line-ups. That span is between single sites of a thin, relaxed slab, and isn't the mean's error. In 173 test designs the innermost atoms alone moved the mean by at most about 0.25 eV.", "bulk_HSE06_and_r2SCAN_edges_seconds_on_16_CPUs": 4, "crystals": ["ScN is indexed in Fm-3m, with a = 4.489 Å, as DFT relaxed it. It started from the Crystallography Open Database's entry 1539297, which PET-MAD relaxed first.", "TiAl is indexed in P4/mmm, with a = 2.806 Å, c = 4.057 Å, as DFT relaxed it. It started from the Materials Project's entry mp-1953, which PET-MAD relaxed first."], "structure_relaxed_by_PET_MAD": {"cell_angstrom": [[3.174, 6.349, 0.0], [-9.523, 6.349, 0.0], [0.0, 0.0, 27.132]], "elements": ["Sc", "Sc", "Sc", "Sc", "Sc", "Sc", "Sc", "Sc", "N", "N", "N", "N", "N", "N", "N", "N", "Sc", "Sc", "Sc", "Sc", "Sc", "Sc", "Sc", "Sc", "N", "N", "N", "N", "N", "N", "N", "N", "Sc", "Sc", "Sc", "Sc", "Sc", "Sc", "Sc", "Sc", "N", "N", "N", "N", "N", "N", "N", "N", "Sc", "Sc", "Sc", "Sc", "Sc", "Sc", "Sc", "Sc", "N", "N", "N", "N", "N", "N", "N", "N", "Ti", "Ti", "Ti", "Ti", "Ti", "Ti", "Al", "Al", "Al", "Al", "Al", "Al", "Ti", "Ti", "Ti", "Ti", "Ti", "Ti", "Al", "Al", "Al", "Al", "Al", "Al", "Ti", "Ti", "Ti", "Ti", "Ti", "Ti", "Al", "Al", "Al", "Al", "Al", "Al", "Ti", "Ti", "Ti", "Ti", "Ti", "Ti", "Al", "Al", "Al", "Al", "Al", "Al"], "positions_angstrom": [[-4.761, 7.936, 5.506], [-4.761, 11.11, 5.506], [-1.587, 4.761, 5.506], [-1.587, 7.936, 5.506], [-4.761, 4.761, 5.506], [-7.936, 7.936, 5.506], [1.587, 4.761, 5.506], [-1.587, 1.587, 5.506], [-6.349, 6.349, 5.5], [-6.349, 9.523, 5.5], [-3.174, 3.175, 5.5], [-3.174, 6.349, 5.5], [-3.174, 9.523, 5.5], [-0.0, 0.0, 5.5], [-0.0, 3.175, 5.5], [-0.0, 6.349, 5.5], [-6.349, 6.349, 7.69], [-6.349, 9.523, 7.69], [-3.174, 3.174, 7.69], [-3.174, 6.349, 7.69], [-3.174, 9.523, 7.69], [0.0, 0.0, 7.69], [0.0, 3.174, 7.69], [0.0, 6.349, 7.69], [-4.762, 7.936, 7.69], [-4.762, 11.11, 7.69], [-1.587, 4.762, 7.69], [-1.587, 7.936, 7.69], [-4.762, 4.762, 7.69], [-7.936, 7.936, 7.69], [1.587, 4.762, 7.69], [-1.587, 1.587, 7.69], [-4.764, 7.936, 9.96], [-4.771, 11.113, 9.915], [-1.584, 4.777, 9.943], [-1.596, 7.935, 9.804], [-4.743, 4.764, 9.921], [-7.926, 7.941, 9.801], [1.58, 4.747, 9.942], [-1.589, 1.59, 9.932], [-6.363, 6.391, 9.974], [-6.379, 9.491, 10.013], [-3.182, 3.156, 9.952], [-3.148, 6.383, 10.015], [-3.154, 9.486, 9.959], [0.007, 0.023, 9.951], [0.032, 3.164, 9.976], [-0.031, 6.361, 9.972], [-6.348, 6.243, 12.16], [-6.259, 9.589, 12.25], [-3.132, 3.218, 12.12], [-3.236, 6.299, 12.258], [-3.164, 9.611, 12.128], [-9.557, 6.31, 12.1], [-0.034, 3.21, 12.16], [0.004, 6.34, 12.147], [-4.756, 7.957, 12.412], [-4.769, 11.117, 12.036], [-1.563, 4.708, 12.252], [-1.623, 8.065, 13.016], [-4.745, 4.741, 12.063], [-7.892, 7.728, 13.113], [1.566, 4.823, 12.275], [-1.59, 1.578, 12.158], [-1.036, 9.495, 14.715], [-5.39, 12.733, 14.72], [-3.577, 8.373, 14.629], [1.755, 10.677, 14.502], [-8.072, 11.532, 14.423], [-2.947, 13.872, 14.661], [-7.976, 14.299, 14.226], [-3.215, 11.096, 14.836], [-1.189, 6.899, 14.636], [-5.347, 15.321, 14.688], [-5.815, 10.111, 14.968], [-0.674, 12.1, 14.947], [-9.074, 13.083, 16.86], [-4.294, 9.859, 17.079], [1.006, 11.989, 17.042], [-6.459, 14.129, 16.94], [-3.831, 15.162, 17.033], [-1.651, 10.896, 17.109], [0.725, 9.361, 16.928], [-4.02, 12.523, 17.032], [-1.957, 8.268, 16.991], [-6.166, 16.794, 16.916], [-6.716, 11.492, 16.996], [-1.42, 13.576, 17.02], [-0.343, 8.119, 19.324], [-5.104, 11.293, 19.324], [0.186, 13.409, 19.324], [-7.22, 15.526, 19.324], [-4.575, 16.584, 19.324], [-2.459, 12.351, 19.324], [-0.078, 10.764, 19.324], [-4.84, 13.938, 19.324], [-2.723, 9.706, 19.324], [-6.956, 18.171, 19.324], [-7.485, 12.88, 19.324], [-2.194, 14.996, 19.324], [-1.028, 9.488, 21.632], [-5.789, 12.663, 21.632], [-3.673, 8.43, 21.632], [1.618, 10.546, 21.632], [-8.434, 11.605, 21.632], [-3.144, 13.721, 21.632], [-8.17, 14.25, 21.632], [-3.408, 11.076, 21.632], [-1.292, 6.843, 21.632], [-5.524, 15.308, 21.632], [-6.054, 10.018, 21.632], [-0.763, 12.134, 21.632]]}, "structure_relaxed_by_DFT": {"cell_angstrom": [[3.174, 6.349, 0.0], [-9.523, 6.349, 0.0], [0.0, 0.0, 27.132]], "elements": ["Sc", "Sc", "Sc", "Sc", "Sc", "Sc", "Sc", "Sc", "N", "N", "N", "N", "N", "N", "N", "N", "Sc", "Sc", "Sc", "Sc", "Sc", "Sc", "Sc", "Sc", "N", "N", "N", "N", "N", "N", "N", "N", "Sc", "Sc", "Sc", "Sc", "Sc", "Sc", "Sc", "Sc", "N", "N", "N", "N", "N", "N", "N", "N", "Sc", "Sc", "Sc", "Sc", "Sc", "Sc", "Sc", "Sc", "N", "N", "N", "N", "N", "N", "N", "N", "Ti", "Ti", "Ti", "Ti", "Ti", "Ti", "Al", "Al", "Al", "Al", "Al", "Al", "Ti", "Ti", "Ti", "Ti", "Ti", "Ti", "Al", "Al", "Al", "Al", "Al", "Al", "Ti", "Ti", "Ti", "Ti", "Ti", "Ti", "Al", "Al", "Al", "Al", "Al", "Al", "Ti", "Ti", "Ti", "Ti", "Ti", "Ti", "Al", "Al", "Al", "Al", "Al", "Al"], "positions_angstrom": [[-4.761, 7.936, 5.506], [-4.761, 11.11, 5.506], [-1.587, 4.761, 5.506], [-1.587, 7.936, 5.506], [-4.761, 4.761, 5.506], [-7.936, 7.936, 5.506], [1.587, 4.761, 5.506], [-1.587, 1.587, 5.506], [-6.349, 6.349, 5.5], [-6.349, 9.523, 5.5], [-3.174, 3.175, 5.5], [-3.174, 6.349, 5.5], [-3.174, 9.523, 5.5], [-0.0, 0.0, 5.5], [-0.0, 3.175, 5.5], [-0.0, 6.349, 5.5], [-6.349, 6.349, 7.69], [-6.349, 9.523, 7.69], [-3.174, 3.174, 7.69], [-3.174, 6.349, 7.69], [-3.174, 9.523, 7.69], [0.0, 0.0, 7.69], [0.0, 3.174, 7.69], [0.0, 6.349, 7.69], [-4.762, 7.936, 7.69], [-4.762, 11.11, 7.69], [-1.587, 4.762, 7.69], [-1.587, 7.936, 7.69], [-4.762, 4.762, 7.69], [-7.936, 7.936, 7.69], [1.587, 4.762, 7.69], [-1.587, 1.587, 7.69], [-4.764, 7.934, 9.972], [-4.772, 11.12, 9.916], [-1.585, 4.783, 9.949], [-1.599, 7.932, 9.806], [-4.742, 4.756, 9.924], [-7.925, 7.942, 9.804], [1.582, 4.738, 9.948], [-1.59, 1.587, 9.94], [-6.362, 6.384, 9.971], [-6.377, 9.501, 9.998], [-3.188, 3.158, 9.951], [-3.154, 6.375, 10.007], [-3.155, 9.492, 9.961], [0.011, 0.021, 9.948], [0.032, 3.159, 9.974], [-0.038, 6.364, 9.973], [-6.341, 6.256, 12.154], [-6.278, 9.6, 12.235], [-3.121, 3.201, 12.117], [-3.228, 6.3, 12.256], [-3.174, 9.603, 12.126], [-9.568, 6.329, 12.105], [-0.019, 3.203, 12.149], [0.0, 6.323, 12.144], [-4.768, 7.962, 12.375], [-4.761, 11.127, 12.062], [-1.568, 4.712, 12.234], [-1.636, 8.036, 13.01], [-4.752, 4.727, 12.097], [-7.925, 7.763, 13.057], [1.563, 4.809, 12.237], [-1.601, 1.572, 12.146], [-1.074, 9.5, 14.658], [-5.382, 12.726, 14.675], [-3.58, 8.361, 14.609], [1.763, 10.686, 14.446], [-8.067, 11.516, 14.415], [-2.942, 13.914, 14.607], [-7.972, 14.3, 14.223], [-3.22, 11.114, 14.813], [-1.185, 6.901, 14.631], [-5.36, 15.31, 14.664], [-5.807, 10.132, 14.931], [-0.696, 12.1, 14.923], [-9.066, 13.086, 16.858], [-4.296, 9.868, 17.044], [1.0, 11.999, 17.015], [-6.451, 14.124, 16.907], [-3.826, 15.179, 17.003], [-1.637, 10.888, 17.082], [0.733, 9.358, 16.877], [-4.008, 12.517, 16.994], [-1.947, 8.266, 16.955], [-6.164, 16.781, 16.888], [-6.702, 11.487, 16.966], [-1.416, 13.567, 16.988], [-0.338, 8.108, 19.282], [-5.099, 11.283, 19.282], [0.191, 13.399, 19.282], [-7.216, 15.515, 19.282], [-4.57, 16.573, 19.282], [-2.454, 12.341, 19.282], [-0.073, 10.754, 19.282], [-4.835, 13.928, 19.282], [-2.718, 9.696, 19.282], [-6.951, 18.161, 19.282], [-7.48, 12.87, 19.282], [-2.189, 14.986, 19.282], [-1.023, 9.478, 21.589], [-5.784, 12.652, 21.589], [-3.668, 8.42, 21.589], [1.623, 10.536, 21.589], [-8.429, 11.594, 21.589], [-3.139, 13.711, 21.589], [-8.165, 14.24, 21.589], [-3.403, 11.065, 21.589], [-1.287, 6.833, 21.589], [-5.52, 15.298, 21.589], [-6.049, 10.007, 21.589], [-0.758, 12.124, 21.589]]}, "notes_on_the_results": {"known_limit": "The size of a negative barrier is unsure. Such a value says only that this method finds no barrier, with r²SCAN+rVV10's Fermi level above even HSE06's bulk conduction edge. Electrons can then enter the ceramic and bend its bands over 1 to 3 nm, so the value depends on the depth at which it's read, which here is the middle of a thin slab. On TiO₂ and titanates, and less so on NaTaO₃ and WO₃, a negative value may come more from the line-up than from bending, as it depends on which atoms place the edge. Which atoms place the edge correctly wasn't established.", "warnings": ["The ceramic's top, from which the height is taken, is at its highest N, and 0.92 Å above the bare face's. Of the atoms in its outer 1 Å, 4 of 8 N have risen by 0.10 to 0.92 Å and 2 of 8 Sc have risen by 0.11 to 0.13 Å. The rest have kept their heights within 0.1 Å.", "With so narrow a gap in HSE06, the slab probably has next to none in r²SCAN, so the barrier means little."]}, "run_times": ["search of a film's placings with PET-MAD (112 atoms): 95 s on 16 vCPUs (AMD EPYC).", "r²SCAN+rVV10 relaxation of a slab, 5 runs (48 to 112 atoms): 41 to 450 s each on 16 vCPUs (AMD EPYC, Intel Xeon).", "r²SCAN+rVV10 levels of a slab (112 atoms): 60 s on 16 vCPUs (AMD EPYC)."]}